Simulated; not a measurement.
{"formula": "VNi5Ga4", "space_group": "P4/mmm", "property": "relaxed structure and formation energy", "method": {"name": "r²SCAN", "program": "dft", "known_error": "On magnetic metals in our tests, it missed measured formation enthalpies by 0.08 eV per atom and volumes by 2% on average. Its competing phases and elements may have used any of our builds. Put on one zero, their energies agreed within 0.13 meV per atom in nine of ten, but about one magnetic run in fifty ended in another state."}, "notes": ["A learned potential took the relaxation's first steps, and DFT finished it. No distortion of lower symmetry was looked for, except any that an order of spins or orbitals brings, so the crystal may be unstable against one.", "The hull is built from a list of measured and predicted phases of these elements, in the same method. Most of those were relaxed by a learned potential and then loosely by DFT, which in a few left the potential's cell as it was.", "In our tests the cohesive energies of 22 transition metals missed by 0.4 eV per atom on average, and a compound carries its elements' errors in proportion.", "The states at the Fermi level are averaged over about 0.1 eV.", "A label such as Ni1 counts that element's sites, in the structure's order.", "The formation energy is relative to bcc V, ferromagnetic fcc Ni and α-Ga.", "Our list of phases has no other structure of this formula, so none was compared.", "r²SCAN can give a metal moments that are too large, or that the real one lacks, and can choose the wrong order."], "structure": {"cell": {"a": 2.806, "c": 15.2}, "sites": [["V", "1a", 0, 0, 0], ["Ni", "1d", 0.5, 0.5, 0.5], ["Ni", "2h", 0.5, 0.5, 0.1052], ["Ni", "2h", 0.5, 0.5, 0.3023], ["Ga", "2g", 0, 0, 0.2021], ["Ga", "2g", 0, 0, 0.4011]], "relaxed_in": "r²SCAN", "before_relaxation": {"source": "a calculated one from the Alexandria database", "space_group": "P4/mmm", "cell": {"a": 2.911, "c": 14.648}, "sites": [["V", "1a", 0, 0, 0], ["Ni", "1d", 0.5, 0.5, 0.5], ["Ni", "2h", 0.5, 0.5, 0.1008], ["Ni", "2h", 0.5, 0.5, 0.302], ["Ga", "2g", 0, 0, 0.1997], ["Ga", "2g", 0, 0, 0.4005]]}}, "values": {"formation_energy_eV_per_atom": -0.317, "energy_above_hull_meV_per_atom": 53, "cohesive_energy_eV_per_atom": 4.25, "band_gap_eV": 0.0, "states_at_fermi_level_per_eV_per_atom": 0.51, "unenhanced_sommerfeld_coefficient_mJ_per_K2_per_mol_of_atoms": 1.21, "density_g_per_cm3": 8.65, "volume_Å3_per_atom": 11.97, "magnetic_order": "ferromagnetic", "kind_of_order_is_decided_in_this_method": true, "net_moment_μB_per_formula_unit": 2.14, "dimensions_of_bonding": 3, "is_polar": false, "nearest_neighbours_Å": {"Ni–Ga": 2.47, "V–Ni": 2.55}, "neighbours": {"V": "8 Ni at 2.55 Å and 4 V at 2.81 Å", "Ni1": "8 Ga at 2.49 Å and 4 Ni at 2.81 Å", "Ni2": "4 Ga at 2.47 Å, 4 V at 2.55 Å and 4 Ni at 2.81 Å", "Ni3": "8 Ga (4 at 2.49 and 4 at 2.50 Å) and 4 Ni at 2.81 Å", "Ga1": "8 Ni (4 at 2.47 and 4 at 2.50 Å) and 4 Ga at 2.81 Å", "Ga2": "8 Ni at 2.49 Å and 4 Ga at 2.81 Å"}, "shortest_distances_of_other_pairs_Å": {"V–Ga": 3.07}, "lowest_mixture_of_other_formulas": [{"formula": "Ni13Ga9", "space_group": "C2/m", "share_of_atoms": 0.55, "formation_energy_eV_per_atom": -0.376, "structure_is_from": "the Materials Project"}, {"formula": "VNiGa", "space_group": "P6_3/mmc", "share_of_atoms": 0.3, "formation_energy_eV_per_atom": -0.346, "structure_is_from": "Alexandria"}, {"formula": "NiGa", "space_group": "P6/mmm", "share_of_atoms": 0.15, "formation_energy_eV_per_atom": -0.402, "structure_is_by_analogy": true}], "energy_above_that_mixture_meV_per_atom": 53}, "notes_on_the_results": {"notes": ["The NiGa in the mixture lies 41 meV per atom below a measured form, which is in space group Pm-3m (COD 1523760)."]}, "run_times": {"relaxation_and_ground_state": ["The learned potential PET-OMat, first guess at the structure, which DFT may not use (10 atoms): 8 s on 4 vCPUs (Intel Xeon).", "r²SCAN single point, 6 runs (10 atoms): from 14 s (72 k-points, spin-polarised) to 30 s (512 k-points, spin-polarised, light settings) on 4 vCPUs (Intel Xeon), summing to 2.0 min.", "r²SCAN single point, 10 runs (spin-polarised): from 13 s (20 atoms, 200 k-points, light settings) to 67 s (40 atoms, 128 k-points, light settings) on 16 vCPUs (AMD EPYC), summing to 5.0 min.", "r²SCAN relaxation, 2 runs (spin-polarised): 22 s (10 atoms, 324 k-points, 11 steps) and 48 s (20 atoms, 392 k-points, 5 steps) on 16 vCPUs (AMD EPYC).", "r²SCAN single point with band energies (10 atoms, 784 k-points, bands at 198 k-points, spin-polarised): 21 s on 16 vCPUs (AMD EPYC).", "Together these used 1.9 vCPU-hours."]}}